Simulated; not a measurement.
{"title": "Selective deposition: MoOF₄ [tetrafluorooxomolybdenum] on a layer of the inhibitor SiMe₂(NMe₂)₂ [bis(dimethylamino)dimethylsilane] on bare TiN(100)", "layer": {"each_molecule_binds_by": "SiMe₂(NMe₂)₂ → SiC₄H₁₂N* + C₂H₆N*", "molecules_in_the_full_cell": 2, "molecules_per_nm2": 1.1, "note": "The layer is taken as given here, whether or not it would form and last at a process's temperature."}, "notation": "A star marks what is bound to the surface, and an inhibitor's group is written as its formula in square brackets.", "series": [{"series": "Selective deposition: MoOF₄ [tetrafluorooxomolybdenum] on a layer of SiMe₂(NMe₂)₂ [bis(dimethylamino)dimethylsilane] on each surface", "what_changes": "the surface"}, {"series": "Selective deposition: each precursor on a layer of SiMe₂(NMe₂)₂ [bis(dimethylamino)dimethylsilane] on bare TiN(100)", "what_changes": "the precursor"}, {"series": "Selective deposition: MoOF₄ [tetrafluorooxomolybdenum] on a layer of each inhibitor on bare TiN(100)", "what_changes": "the inhibitor"}], "method": {"slab": "The slab was cut from the bulk crystal, with 4 atomic layers. The lowest 2 are held at the bulk's places. Its pattern was then repeated in a wider cell. Learned potentials proposed the layer's packing. For this record DFT relaxed all but the 80 held atoms of the slab's 214 (Ti₈₀Si₂C₁₂H₃₆N₈₄), in a periodic cell of 13.36 by 13.36 Å at 90° (1.78 nm²) that is 22.5 Å high. Those atoms and that height are the full layer's.", "dft": "Plane-wave PAW DFT, with a cutoff of 570 eV (around which the plane waves fade out), a 2×2 mesh of k-points shifted from Γ by 0.5 and 0.5 of a step, Gaussian smearing of 0.2 eV and a dipole correction. Each gas is one molecule in a box, at the same cutoff. Structures were converged on r²SCAN+rVV10's own forces, to 0.05 eV/Å, or at worst 0.1, unless a doubt says otherwise, by our optimiser, in which a learned potential only chooses the next point. Each energy is then a single point with a search for lower electronic states, magnetic ones included. The values in optB88-vdW and rev-vdW-DF2 are such single points on r²SCAN+rVV10's structures, and not those methods' own minima or saddles.", "search": "The structures were proposed by the potential PET-MAD (PET-MAD-S 1.6, learned from r²SCAN without spin), with D3(BJ) added. For binding, the whole precursor was dropped on the layer from up to 28 starts, and the lowest were briefly annealed with the layer. A reaction's own start counts as bound too, unless the potential's way in to it has a hump that would hinder it. A lower start behind such a hump is noted, or listed as a reaction if it binds by over 1.8 eV. Each search's energies count from the lowest, in DFT, of a few forms of the layer alone, among them any lower one that it had itself made. These reactions were searched, unless a note says otherwise: the sort that is fastest on the clean face and up to two others, at the roomiest places that the layer leaves, and the likeliest of a few sorts of attack on the inhibitor. For each, the precursor was lowered into the layer from up to 28 starts, held with its bonds half made, and annealed. The lowest structures were climbed to saddles, or scanned along those bonds. Where the top was low, the precursor was also drawn back out by stages, to look for a higher point on its way in. DFT then converged the best path's top and its products, but didn't follow the path between them. A saddle has a negative curvature in DFT along the reacting bonds, and may have soft unstable motions besides. Where none was reached, the top is a structure that springs held, without the springs' energy, which can lie above or below the true saddle. Where the way in has a top too, the values are for the one whose free energy at 500 K is estimated to be higher, and each rate takes whichever is higher by its own method and temperature. A second learned potential also annealed some of the best structures, and its structure is used where DFT found that clearly lower. A lower pose or path, or another reaction altogether, may exist.", "states": "All of these are r²SCAN+rVV10's, unless a key names another method. An atom's number is its place in the cell, and a bonded neighbour is any atom within about 1.3 times the sum of the covalent radii, which at a saddle can be a mere contact. Energies count from the surface before the step, with any arriving gas far away. The dipole is the whole cell's, and is positive where its positive end is on top. The room above a site is the mean distance to the inhibitors' nearest heavy atom from points 1.5, 3 and 4.5 Å above it, each counted up to 6 Å. Positions are those of the precursor and the atoms that hold it, with the vacuum along +z.", "rates": "Rates are by transition-state theory, from each named method's energies on r²SCAN+rVV10's structures, with a value for each temperature. The spread is the range of the methods' logarithms. rev-vdW-DF2 and optB88-vdW are close kin, so their agreement shows little. Gases are ideal, with their translation, rigid rotation, symmetry number and spin. Vibrations from the clean face are r²SCAN+rVV10's harmonic ones for the same sort of state without the inhibitor, so they leave out any entropy that crowding takes. Estimated vibrations come from a rule of ours, which turns a gas's rigid motions into soft vibrations and is fitted to calculated ones, so their prefactors are only typical ones. On 919 calculated states, most of them outside that fit, it misses the free energy's thermal part by 12% on average (about 13-fold in a rate at 280 °C), and by far more with bulky ligands, so it's shifted to match a like calculated state where there is one. Every site is taken to cover 0.2 nm², to match the calculated one, to ignore its neighbours and to trap each molecule that strikes it while it's empty. Desorption follows from that by detailed balance. “At once” marks a constant over kT/h, about 10¹³ s⁻¹, where this theory fails and no spread is given. A reaction's rate is how fast an unreacted site is converted for good, if that were its only reaction. A product can fall back until its by-product leaves, or until a further step uses it up, which is assumed to take a second. Only the time that a site spends unreacted is counted, so a rate can exceed that step's. The rate includes the wait for a molecule, so it can't exceed the collisions, and methods that all reach that limit may still differ on the barrier. Tunnelling, other conformers and a weakly bound molecule's free gliding are left out, so the spread isn't the whole error. These are single steps on an ideal face, and not rates of growth."}, "known_errors": ["This method's transition states missed our check against measurements: r²SCAN+rVV10 put 18 of 19, mostly of small molecules on silicon and metals, lower against the gas than experiments do, and was off by 0.38 eV on average (76% of their mean size, or 3.7 decades in a rate at 250 °C), and rev-vdW-DF2 by 0.30 eV (59%). A second check judged r²SCAN+rVV10's mean errors by pass marks that we fixed beforehand. Its measurements are mostly of small molecules, and its desorptions mostly of weakly bound ones, near 200 K. The 55 free-energy barriers to desorption from metals were 22% off, mostly too high, which passes, but is no better than guessing one value for all (rev-vdW-DF2 was 30% off, mostly too low, and misses). Without Au and Ag r²SCAN+rVV10's error is 32%, which would miss. The 31 on bare oxides and graphite were 18% off, which passes (rev-vdW-DF2 was 29% off, and misses). The 20 prefactors of desorption were 1.5 decades off, mostly too high, which only just passes, but is no better than guessing one value for all. The 16 free-energy barriers to a first reaction on metals were 26% off, mostly too low, which misses (rev-vdW-DF2 was 26% off, mostly too low, and misses). The 14 free-energy barriers to a layer's decomposition on metals were 51% off, mostly too high, which misses, and is no better than guessing one value for all (rev-vdW-DF2 was 50% off, and misses). The worst was four times too high, in a perfect layer that left its fragments no free site, and 3 more layers gave no value. The 10 chances that a precursor reacts at a collision were 4.2 decades off, too high in 8, which misses, and is no better than guessing one value for all (rev-vdW-DF2 was 4.0 decades off, too high in 8, and misses). About half of those references are our estimates from the dose that saturates a face, whereas the calculation is for its best site. The 12 chances that H₂ or CH₄ reacts at a collision with a metal were 1.6 decades off, too high in 12, which passes (rev-vdW-DF2 was 1.0 decades off, too high in 10, and passes). The 43 full layers' densities were 27% off, which misses. On metals the outcome was right for 42 of 43 molecules that react on heating, and 18 of 27 that leave whole, which misses. Another 5 of its slowest cases hadn't ended. No rate was checked for a precursor of Mo, Ru or Hf, on a native oxide, or for any precursor on a layer.", "The layer is one packing in a small periodic cell, on an ideal slab, and a missing molecule repeats in every cell. A real layer has a range of gaps, and boundaries and dirt, and can spread aside to make room. A co-reactant can also change it, as by hydrolysing a silane's remaining ligands. So these numbers don't say whether a real film grows. No barrier in a layer has been checked against a measurement.", "Forty cases on layers were searched again, from another seed and with twice the effort. In r²SCAN+rVV10, 76 bound states moved by 0.06 eV on average (5% of the binding), and three were lower by 0.2 to 0.9 eV. 126 reactions' tops moved by 0.15 eV (13% of their mean distance from the gas's level): 12 were lower by 0.2 to 1.3 eV, and 14 higher by 0.2 to 1.0. So the fastest rate at 250 °C moved over a hundredfold on 17 of 75 faces. Both searches share their potentials and their rules for sites, and can miss the same path.", "Outside the rates, energies are electronic ones, extrapolated to no smearing, with no zero-point, thermal or entropy terms and no spin–orbit coupling. They hold for this slab and coverage, and the slab's size wasn't varied for this case.", "These are calculated steps on ideal slabs, and no forecast of whether or where a film grows, even where the methods agree. A rule that we built on such steps called 22 of 50 published cases of selective deposition rightly (44%), where always saying “no selectivity” gets 25."], "on_the_full_layer": {"doubts": ["Some of these results are doubtful; see the notes after them."], "the_layer_alone": {"room_above_the_roomiest_site_Å": 3.4, "work_function_eV": 2.38, "dipole_e_Å": 0.15}, "binding": {"doubts": ["Some of these results are doubtful; see the notes after them."], "value": {"quantity": "adsorption energy of the whole precursor, which is negative where it binds", "eV": {"r²SCAN+rVV10": -5.0, "optB88-vdW": -4.51, "rev-vdW-DF2": -4.18}, "agreement": "The slab's 3 methods with dispersion agree on the sign, and span 0.82 eV, or 16% of r²SCAN+rVV10's value."}, "held_by": "bonding of its Mo to the face's N, bonding of its F to the face's Ti and bonding of its O to the face's Ti", "shortest_distances_Å": {"its O to the face's Ti": 2.02, "its F to the face's Ti": 2.02, "its Mo to the face's N": 2.1}, "height_of_its_Mo_above_the_undisturbed_layer's_highest_heavy_atom_Å": -1.0, "bader_charge_of_the_bound_molecule_e": -1.7, "notes": ["optB88-vdW's values are less sure, since the program warned of the bound precursor and the layer alone (density in vacuum).", "rev-vdW-DF2's values are less sure, since the program warned of the bound precursor and the layer alone (density in vacuum)."], "notes_on_the_results": {"doubts": ["The program warned of the electronic state or energy of the bound precursor (density in vacuum)."]}}, "reactions": [{"sort": "scission of its Mo–F bond", "equation": "MoOF₄ → MoOF₃* + F*", "outcome": "DFT converged a saddle, which in the learned potential leads from the whole precursor to the products. On the way in between the inhibitors, the potential found no hump that lay above both its own top of the reaction and a level 1.1 eV under the gas.", "doubts": ["Some of these results are doubtful; see the notes after them."], "values": [{"quantity": "energy of the saddle, from the layer and the gas apart", "eV": {"r²SCAN+rVV10": -3.75, "optB88-vdW": -3.31, "rev-vdW-DF2": -2.93}, "agreement": "The slab's 3 methods with dispersion agree on the sign, and span 0.82 eV, or 22% of r²SCAN+rVV10's value."}, {"quantity": "barrier, from the bound precursor to the saddle", "eV": {"r²SCAN+rVV10": 1.24, "optB88-vdW": 1.19, "rev-vdW-DF2": 1.24}, "agreement": "The slab's 3 methods with dispersion span 0.05 eV, or 4% of r²SCAN+rVV10's value."}, {"quantity": "that top less the same reaction's on the clean face, each from its own reactants apart, in its own cell and at its own best site, which needn't be the same one", "eV": {"r²SCAN+rVV10": 0.3, "optB88-vdW": 0.23, "rev-vdW-DF2": 0.31}, "agreement": "The slab's 3 methods with dispersion agree on the sign, and span 0.08 eV, or 27% of r²SCAN+rVV10's value."}, {"quantity": "reaction energy with all the products on the surface, from the layer and the gas apart", "eV": {"r²SCAN+rVV10": -4.84, "optB88-vdW": -4.24, "rev-vdW-DF2": -3.88}, "agreement": "The slab's 3 methods with dispersion agree on the sign, and span 0.96 eV, or 20% of r²SCAN+rVV10's value."}], "notes": ["optB88-vdW's values are less sure, since the program warned of the reaction's top, the products on the surface and the layer alone (density in vacuum).", "rev-vdW-DF2's values are less sure, since the program warned of the reaction's top, the products on the surface and the layer alone (density in vacuum)."], "states": [{"state": "the reaction's top", "energy_eV": -3.75, "lengths_Å": {"Mo215–F217": 3.02, "Mo215–Ti135": 2.63, "F217–Ti135": 2.13}, "height_of_its_Mo_above_the_undisturbed_layer's_highest_heavy_atom_Å": -1.0, "bonded_neighbours_Å": {"Ti135": "N153 2.12, N141 2.15, N147 2.17, N152 2.21, N115 2.21, F217 2.13", "Mo215": "O216 1.82, F218 1.88, F219 2.06, F220 2.17, N147 2.09", "F217": "Ti135 2.13, Ti136 2.23"}, "bader_charges_e": {"Ti135": 1.82, "Mo215": 1.9, "F217": -0.77}, "work_function_eV": 3.01, "dipole_e_Å": -0.5}, {"state": "the products on the surface", "energy_eV": -4.84, "lengths_Å": {"Mo215–F217": 4.41, "Mo215–Ti135": 2.59, "F217–Ti135": 3.52}, "height_of_its_Mo_above_the_undisturbed_layer's_highest_heavy_atom_Å": -1.1, "bonded_neighbours_Å": {"Ti135": "F218 2.08, N153 2.12, N115 2.14, N152 2.14, N141 2.15, N147 2.16", "Mo215": "O216 1.81, F218 1.99, F219 2.06, F220 2.15, N147 2.02", "F217": "Ti136 1.85"}, "bader_charges_e": {"Ti135": 1.84, "Mo215": 1.8, "F217": -0.72}, "work_function_eV": 2.87, "dipole_e_Å": -0.36}], "positions_Å": {"the reaction's top": "N115 4.00 5.35 10.28; Ti128 -0.01 6.67 12.29; Ti129 2.70 8.03 12.46; Ti134 1.37 3.97 12.38; Ti135 4.08 5.41 12.49; Ti136 6.62 6.63 12.32; N141 6.06 4.61 12.21; N147 2.00 6.01 12.34; N152 3.37 3.32 12.34; N153 4.66 7.42 12.19; Mo215 2.38 6.05 14.39; O216 2.56 7.86 14.42; F217 5.39 5.99 14.07; F218 3.37 5.32 15.81; F219 0.36 6.41 14.27; F220 1.42 4.11 14.39"}, "notes_on_the_results": {"doubts": ["The program warned of the electronic state or energy of the reaction's top (density in vacuum).", "The program warned of the electronic state or energy of the products on the surface (density in vacuum)."]}}], "not_searched": ["No further reaction was searched, since in the learned potential the precursor reacts freely with the face itself."], "note_on_the_rates": "The bound precursor hardly leaves at these temperatures, so its metal is taken up however slowly it then reacts.", "rates": {"celsius": [250, 400, 550], "gas_pressure_Pa": 10, "log10_collisions_with_a_site_per_second": [4.2, 4.2, 4.1], "the_whole_molecule": {"vibrations": "estimated", "entropy_of_adsorption_J_per_mol_K_at_400_C_and_1_bar": -200, "desorption": {"log10_prefactor_per_second_at_400_C": 18.4, "arrhenius_activation_energy_eV_at_400_C": {"r²SCAN+rVV10": 4.94, "rev-vdW-DF2": 4.11, "optB88-vdW": 4.44}, "log10_rate_constant_per_second": {"r²SCAN+rVV10": [-29.2, -18.6, -11.8], "rev-vdW-DF2": [-21.3, -12.4, -6.8], "optB88-vdW": [-24.5, -14.9, -8.8], "spread": [7.9, 6.2, 5.0]}}, "log10_share_of_sites_taken_if_it_did_not_react": {"r²SCAN+rVV10": [0.0, 0.0, 0.0], "rev-vdW-DF2": [0.0, 0.0, 0.0], "optB88-vdW": [0.0, 0.0, 0.0], "spread": [0.0, 0.0, 0.0]}}, "reactions": [{"equation": "MoOF₄ → MoOF₃* + F*", "note": "By r²SCAN+rVV10 at 250 °C its product mostly falls back, so its rate rests on the assumed further step, and would be higher if that is quicker.", "vibrations": "from the clean face and estimated", "over_its_transition_state_from_the_bound_molecule": {"log10_prefactor_per_second_at_400_C": 13.2, "arrhenius_activation_energy_eV_at_400_C": {"r²SCAN+rVV10": 1.3, "rev-vdW-DF2": 1.3, "optB88-vdW": 1.25}, "log10_rate_constant_per_second": {"r²SCAN+rVV10": [0.7, 3.5, 5.3], "rev-vdW-DF2": [0.7, 3.5, 5.3], "optB88-vdW": [1.2, 3.9, 5.6], "spread": [0.5, 0.4, 0.3]}}, "log10_reverse_rate_constant_per_second": {"r²SCAN+rVV10": [2.5, 4.8, 6.3], "rev-vdW-DF2": [3.8, 5.8, 7.1], "optB88-vdW": [4.0, 6.0, 7.3], "spread": [1.5, 1.2, 1.0]}, "log10_rate_of_first_reaching_its_product_per_site_per_second": {"r²SCAN+rVV10": [0.7, 3.4, 4.1], "rev-vdW-DF2": [0.7, 3.4, 4.1], "optB88-vdW": [1.2, 3.7, 4.1], "spread": [0.5, 0.3, 0.0]}, "log10_rate_per_site_per_second": {"r²SCAN+rVV10": [-1.8, -1.3, -1.0], "rev-vdW-DF2": [-3.1, -2.3, -1.8], "optB88-vdW": [-2.8, -2.1, -1.7], "spread": [1.3, 1.0, 0.8]}}]}, "notes_on_the_results": {"doubts": ["The program warned of the electronic state or energy of the layer alone (density in vacuum)."]}}, "on_the_layer_with_one_molecule_missing": {"doubts": ["Some of these results are doubtful; see the notes after them."], "the_layer_alone": {"room_above_the_roomiest_site_Å": 6.0, "work_function_eV": 2.56, "dipole_e_Å": -0.02}, "binding": {"doubts": ["Some of these results are doubtful; see the notes after them."], "value": {"quantity": "adsorption energy of the whole precursor, which is negative where it binds", "eV": {"r²SCAN+rVV10": -5.46, "optB88-vdW": -4.95, "rev-vdW-DF2": -4.67}, "agreement": "The slab's 3 methods with dispersion agree on the sign, and span 0.79 eV, or 14% of r²SCAN+rVV10's value."}, "held_by": "bonding of its Mo to the face's N, bonding of its F to the face's Ti and bonding of its O to the face's Ti", "shortest_distances_Å": {"its F to the face's Ti": 2.0, "its Mo to the face's N": 2.09}, "height_of_its_Mo_above_the_undisturbed_layer's_highest_heavy_atom_Å": -0.9, "bader_charge_of_the_bound_molecule_e": -1.56, "notes": ["optB88-vdW's values are less sure, since the program warned of the bound precursor and the layer alone (density in vacuum).", "rev-vdW-DF2's values are less sure, since the program warned of the bound precursor and the layer alone (density in vacuum)."], "notes_on_the_results": {"doubts": ["The program warned of the electronic state or energy of the bound precursor (density in vacuum)."]}}, "reactions": [{"sort": "scission of its Mo–F bond", "equation": "MoOF₄ → MoOF₃* + F*", "outcome": "Its products didn't keep their bonds as DFT relaxed them."}], "not_searched": ["No further reaction was searched, since in the learned potential the precursor reacts freely with the face itself."], "note_on_the_rates": "The bound precursor hardly leaves at these temperatures, so its metal is taken up however slowly it then reacts.", "rates": {"celsius": [250, 400, 550], "gas_pressure_Pa": 10, "log10_collisions_with_a_site_per_second": [4.2, 4.2, 4.1], "the_whole_molecule": {"vibrations": "estimated", "entropy_of_adsorption_J_per_mol_K_at_400_C_and_1_bar": -200, "desorption": {"log10_prefactor_per_second_at_400_C": 18.4, "arrhenius_activation_energy_eV_at_400_C": {"r²SCAN+rVV10": 5.39, "rev-vdW-DF2": 4.61, "optB88-vdW": 4.89}, "log10_rate_constant_per_second": {"r²SCAN+rVV10": [-33.6, -22.0, -14.6], "rev-vdW-DF2": [-26.0, -16.1, -9.8], "optB88-vdW": [-28.8, -18.2, -11.6], "spread": [7.6, 5.9, 4.8]}}, "log10_share_of_sites_taken_if_it_did_not_react": {"r²SCAN+rVV10": [0.0, 0.0, 0.0], "rev-vdW-DF2": [0.0, 0.0, 0.0], "optB88-vdW": [0.0, 0.0, 0.0], "spread": [0.0, 0.0, 0.0]}}}, "notes_on_the_results": {"doubts": ["The program warned of the electronic state or energy of the layer alone (density in vacuum).", "No reaction with lasting products was found, which doesn't show that there is none."]}}, "run_times": ["annealing of the layer with the learned potential PET-MAD and D3(BJ), 2 runs (187 to 214 atoms): 506 to 671 s each on 16 vCPUs (AMD EPYC).", "search for the precursor's poses on the layer with the learned potential PET-MAD and D3(BJ), 2 runs (193 to 220 atoms): 801 to 1,317 s each on 16 vCPUs (AMD EPYC).", "search for the precursor's reaction in the layer with the learned potential PET-MAD and D3(BJ), 2 runs (193 to 220 atoms): 3,051 to 3,880 s each on 16 vCPUs (AMD EPYC).", "r²SCAN+rVV10 relaxation of a molecule in the DFT code, with the learned potential PET-MAD choosing the steps (6 atoms): 30 s on 8 vCPUs (AMD EPYC).", "r²SCAN+rVV10 single point of a molecule in the DFT code, with a search for lower electronic states (6 atoms): 47 s on 8 vCPUs (AMD EPYC).", "r²SCAN+rVV10 relaxation, with the learned potential PET-MAD choosing the steps, 7 runs (187 to 220 atoms): 97 to 4,757 s each on 16 vCPUs (AMD EPYC, Intel Xeon).", "anneals by molecular dynamics, and relaxations with a learned potential, and not DFT, 3 runs (193 to 220 atoms): 78 to 205 s each on one shared H100.", "r²SCAN+rVV10 single point, with a search for lower electronic states, 6 runs (187 to 220 atoms): 1,030 to 4,353 s each on 16 vCPUs (AMD EPYC, Intel Xeon).", "r²SCAN+rVV10 search for a saddle in the DFT code, with the learned potential PET-MAD choosing the steps (220 atoms): 423 s on 16 vCPUs (AMD EPYC).", "rev-vdW-DF2 single point, with a search for lower electronic states, 6 runs (187 to 220 atoms): 732 to 1,540 s each on 16 vCPUs (AMD EPYC, Intel Xeon).", "optB88-vdW single point, with a search for lower electronic states, 6 runs (187 to 220 atoms): 464 to 1,079 s each on 16 vCPUs (AMD EPYC, Intel Xeon).", "rev-vdW-DF2 single point of a molecule in the DFT code, with a search for lower electronic states (6 atoms): 29 s on 8 vCPUs (AMD EPYC).", "optB88-vdW single point of a molecule in the DFT code, with a search for lower electronic states (6 atoms): 25 s on 8 vCPUs (AMD EPYC)."]}